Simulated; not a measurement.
{"subject": "GaN with In on 6.25% of the Ga sites (2.7×10²¹ cm⁻³)", "series": ["Dopants on 6.25% of the Ga sites of GaN (2.7×10²¹ cm⁻³)", "In on Ga in GaN"], "host": {"name": "GaN", "space_group": "P6_3mc", "conventional_vectors_ang": {"a": [1.592, 2.757, 0.0], "b": [1.592, -2.757, 0.0], "c": [0.0, 0.0, -5.184]}, "about": "Its lattice was relaxed beforehand in our DFT code, with r²SCAN.", "conduction_edge_at": "Γ", "valence_edge_at": "Γ"}, "cell": {"about": "One neutral dopant in a periodic cell with the undoped lattice, so the dopants form an ordered array, all of them substitutional, with no pairs, clusters or compensating defects. It doesn't show whether so much can be dissolved, or how much of it would be active in a real sample. In particular, one neutral dopant can't form a negative DX centre by taking another's electron.", "formula": "Ga15N16In", "nearest_dopants_apart_ang": 6.4, "vectors_ang": [[3.184, -5.515, 0.0], [-3.184, -5.515, 0.0], [0.0, 0.0, -10.369]]}, "structure": {"method": "r²SCAN in VASP 6.6.1 (our patched build), on a k-mesh of 4×4×4, shifted off Γ, with our own optimiser. PBEsol first relaxed 6 starts with no symmetry in a cell of 72 atoms: the dopant on its site, with its neighbours moved out or in, with a bond broken in either of two ways, and shaken. r²SCAN then relaxed the lowest few there, each with the symmetry that it nearly had, and the best once more with no symmetry and a bond stretched. The lowest, and up to three others that might be lower at this concentration, were then relaxed in this cell. A form with less symmetry is taken only if it's lower by about 0.03 eV. In r²SCAN, a dopant whose valence differs from the replaced atom's began with a moment, and unless one is given lost it, or was lower without it. A hybrid's own relaxation, which wasn't run, might trap a carrier that this leaves free.", "site": "Ga site, beside 4 N", "point_group": "3m", "keeps_the_site's_symmetry": true, "dopant's_move_ang": 0.02, "bonds_ang": ["N 2.074", "N 2.074", "N 2.074", "N 2.102"], "the_replaced_atom's_bonds_ang": ["N 1.946", "N 1.946", "N 1.946", "N 1.954"], "atoms_near_the_dopant_ang": ["In 0.000 0.000 0.000", "N 0.000 1.945 -0.720", "N -1.685 -0.973 -0.720", "N 1.685 -0.973 -0.720", "N 0.000 0.000 2.102"]}, "lattice_strain": {"method": "r²SCAN in VASP 6.6.1 (our patched build): the doped cell's stress, less the undoped cell's and corrected for the plane waves' cutoff and the forces left on its atoms, over the host's stiffness. This is the strain that would free the cell, to first order, averaged over the dopant's orientations. It includes the free carriers' own effect. The bands below are at the undoped lattice, and the gap's further change is the undoped host's under this strain, in r²SCAN.", "known_error": "Against measured lattices, for 17 dopants in Si, Ge, diamond, GaAs, GaSb and two oxides, the median error in the strain over the dopants' density was 0.25 Å³, or 9%, with every sign right, which passed our check. In those oxides, Nb's in SrTiO₃ was 1% too large, and Sn's in In₂O₃ 37% too small. It has no layered host.", "mean_linear_strain_percent": 0.692, "by_axis_percent": {"across c": 0.695, "along c": 0.684}, "linear_strain_over_the_dopants'_density_ang3": 2.52, "gap's_further_change_eV": -0.143}, "bands": {"method": "Each method is a self-consistent run in VASP 6.6.1 (our patched build) on the structure above, with a Gaussian smearing of 0.08 eV and no spin–orbit coupling. Our own script unfolds its orbitals by projecting them on the host's Bloch states. A doped cell's band edge is where most of the weight of the host's edge state has gone, so the dopant's own states may lie in the gap beyond it. Where the dopant splits degenerate states, an edge or valley is the mean of those that fold onto one k-point of the cell. Changes are from the same cell with no dopant, and an edge's own shift is against the mean potential at the cores of the host's atoms beyond the dopant's neighbours. A share on an atom is that of the weight within all the atoms' spheres. Carriers count as free where over half of their orbital (or 35%, if that gives a whole number of them) lies on the host's few states nearest the edge, or nearly all on its nearest dozen, and the edge itself holds some. Two filled orbitals that share one such state evenly count as one. The plane waves reach 430 eV, with the PAW files Ga_d_GW, In_d_GW and N_GW. The array folds host states near the conduction edge onto each other, and the dopant's self-consistent potential mixes them. The scattering potential is the root-mean-square matrix element between those that first become nearly level, about 1.21 eV from the edge and 0.61 Å⁻¹ apart, times the cell's volume. Where a second band is nearly level at the same wavevector, the mean includes the element with it too, which may be zero by symmetry. In the Born approximation the rate of scattering between them goes as its square. It isn't a mobility, and says nothing of scattering between other states. It's left out where the dopant mixes them strongly with further levels.", "known_error": "For 11 isovalent dopants in tetrahedral hosts and In₂O₃, HSE06's change of gap, with the lattice free, always had the measured sign, and a median error of 0.02 eV, or 18% (15 to 34% in the meta-GGAs). It missed our check on the differences between one host's dopants. In our tests on F in ZnO and Al in Si, a cutoff of 620 eV with finer grids moved the meta-GGAs' change of gap, Fermi level and mass by at most 1%. For Al in 54 atoms of Si, a finer k-mesh moved HSE06's by 3%, 1% and under 1%. The array's shape matters. For 147 dopants in two shapes of cell, scaled to one concentration, r²SCAN's change of gap differed by a median of 0.012 eV (28% of it), and for one in ten by over 0.04 eV, or more than its own size. ", "HSE06, a screened hybrid": {"k_mesh": "3×3×3, through Γ", "spin": "It was run without spin.", "outcome": "It gives no free carriers.", "undoped_gap_eV": 3.199, "gap_change_eV": -0.141, "conduction_edge": {"shift_eV": -0.075, "weight_kept_percent": 99, "on_the_dopant_percent": 4.6}, "valence_edge": {"shift_eV": 0.065, "weight_kept_percent": 91, "on_the_dopant_percent": 4.3}, "gap_between_the_cell's_filled_and_empty_bands_at_the_k_points_run_eV": 3.058, "conduction_band_at_the_level_that_one_electron_for_each_dopant_would_reach": {"slope_over_the_undoped_band's": 0.98, "with_only_the_seven_nearest_put_down_to_the_array": 0.97, "with_the_array's_own_slowing": 0.97, "weight_kept_percent": 96, "on_the_dopant_percent": 5.8, "mostly_in_its_shell": "s", "on_the_replaced_atom_when_undoped_percent": 2.1}, "scattering_potential_for_electrons_eV_ang3": 42.0}, "r²SCAN, a meta-GGA": {"k_mesh": "6×6×6, shifted off Γ", "spin": "It was run without spin.", "outcome": "It gives no free carriers.", "undoped_gap_eV": 2.327, "gap_change_eV": -0.138, "conduction_edge": {"shift_eV": -0.067, "weight_kept_percent": 99, "on_the_dopant_percent": 5.1}, "valence_edge": {"shift_eV": 0.071, "weight_kept_percent": 90, "on_the_dopant_percent": 4.5, "split_between": [{"shift_eV": -0.412, "weight_percent": 7}, {"shift_eV": 0.071, "weight_percent": 90}]}, "gap_between_the_cell's_filled_and_empty_bands_at_the_k_points_run_eV": 2.188, "conduction_band_at_the_level_that_one_electron_for_each_dopant_would_reach": {"slope_over_the_undoped_band's": 0.98, "with_only_the_seven_nearest_put_down_to_the_array": 0.97, "with_the_array's_own_slowing": 0.97, "weight_kept_percent": 96, "on_the_dopant_percent": 6.1, "mostly_in_its_shell": "s", "on_the_replaced_atom_when_undoped_percent": 2.2}, "scattering_potential_for_electrons_eV_ang3": 38.0}, "TASK, a meta-GGA made for band gaps": {"k_mesh": "6×6×6, shifted off Γ", "spin": "It was run without spin.", "outcome": "It gives no free carriers.", "undoped_gap_eV": 2.987, "gap_change_eV": -0.156, "conduction_edge": {"shift_eV": -0.084, "weight_kept_percent": 99, "on_the_dopant_percent": 4.1}, "valence_edge": {"shift_eV": 0.072, "weight_kept_percent": 90, "on_the_dopant_percent": 4.4, "split_between": [{"shift_eV": -0.428, "weight_percent": 7}, {"shift_eV": 0.072, "weight_percent": 90}]}, "gap_between_the_cell's_filled_and_empty_bands_at_the_k_points_run_eV": 2.83, "conduction_band_at_the_level_that_one_electron_for_each_dopant_would_reach": {"slope_over_the_undoped_band's": 0.98, "with_only_the_seven_nearest_put_down_to_the_array": 0.97, "with_the_array's_own_slowing": 0.97, "weight_kept_percent": 96, "on_the_dopant_percent": 5.4, "mostly_in_its_shell": "s", "on_the_replaced_atom_when_undoped_percent": 2.3}, "scattering_potential_for_electrons_eV_ang3": 45.0}, "LAK, a meta-GGA made for gaps and bonding": {"k_mesh": "6×6×6, shifted off Γ", "spin": "It was run without spin.", "outcome": "It gives no free carriers.", "undoped_gap_eV": 2.704, "gap_change_eV": -0.143, "conduction_edge": {"shift_eV": -0.071, "weight_kept_percent": 99, "on_the_dopant_percent": 5.1}, "valence_edge": {"shift_eV": 0.073, "weight_kept_percent": 90, "on_the_dopant_percent": 4.7, "split_between": [{"shift_eV": -0.407, "weight_percent": 8}, {"shift_eV": 0.073, "weight_percent": 89}]}, "gap_between_the_cell's_filled_and_empty_bands_at_the_k_points_run_eV": 2.559, "conduction_band_at_the_level_that_one_electron_for_each_dopant_would_reach": {"slope_over_the_undoped_band's": 0.98, "with_only_the_seven_nearest_put_down_to_the_array": 0.97, "with_the_array's_own_slowing": 0.97, "weight_kept_percent": 96, "on_the_dopant_percent": 6.3, "mostly_in_its_shell": "s", "on_the_replaced_atom_when_undoped_percent": 2.3}, "scattering_potential_for_electrons_eV_ang3": 41.0}, "agreement": "The methods agree on the number of free carriers. At the undoped lattice the gap narrows in HSE06, r²SCAN, TASK and LAK."}, "run_times": ["PBEsol relaxation of a doped cell in VASP, 6 runs (72 atoms): 246 to 399 s each on 8 vCPUs (AMD EPYC).", "r²SCAN relaxation of a doped cell in VASP, 2 runs (72 atoms): 986 to 2,301 s each on 32 vCPUs (AMD EPYC).", "r²SCAN relaxation of a doped cell in VASP (32 atoms): 746 s on 16 vCPUs (Intel Xeon).", "r²SCAN stress of the doped cell in VASP (32 atoms): 596 s on 16 vCPUs (Intel Xeon).", "r²SCAN stress of the undoped cell in VASP (32 atoms): 796 s on 16 vCPUs (AMD EPYC).", "r²SCAN bands of the doped cell in VASP (32 atoms): 358 s on 16 vCPUs (AMD EPYC).", "r²SCAN bands of the undoped cell in VASP (32 atoms): 345 s on 16 vCPUs (AMD EPYC).", "TASK bands of the doped cell in VASP (32 atoms): 417 s on 16 vCPUs (AMD EPYC).", "TASK bands of the undoped cell in VASP (32 atoms): 553 s on 16 vCPUs (AMD EPYC).", "LAK bands of the doped cell in VASP (32 atoms): 410 s on 16 vCPUs (AMD EPYC).", "LAK bands of the undoped cell in VASP (32 atoms): 384 s on 16 vCPUs (AMD EPYC).", "HSE06 bands of the doped cell in VASP (32 atoms): 5,216 s on 32 vCPUs (Intel Xeon).", "HSE06 bands of the undoped cell in VASP (32 atoms): 2,737 s on 32 vCPUs (AMD EPYC)."]}